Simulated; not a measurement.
{"fragment": "Al(CH3)ClI", "formula": "AlCH3ClI", "face": "θ-CuAl₂(101)", "about": "Part of a network of reactions for the thermal atomic layer deposition of CuAl2 on itself. The slab was cut from the crystal at rev-vdW-DF2's lattice (a = 6.044, c = 4.870 Å), and is 6.3 Å thick, with its lowest 42% of atoms held and Al and Cu outermost. In rev-vdW-DF2 its surface energy is 20% above that of the lowest face that was tried, (001), at chemical potentials midway between those of the film's equilibria with its two neighbouring solids. In rev-vdW-DF2's tests of this slab with Cl, CO and an adatom, a finer k-mesh than the energies' moved an energy of adsorption by up to 0.03 eV (2.5%), a wider cell (where the site was the same) by 0.01 eV (1.1%), and more held layers by 0.11 eV (10.4%), where the percentages are of those energies' mean size. By rev-vdW-DF2's static energies this ending would take up more Al even at the film's Al-poor limit, so a lone fragment here binds to a face that would probably be partly covered. The film is taken to be this form of the crystal, though it may grow in another, or be amorphous.", "method": "Plane-wave PAW DFT. rev-vdW-DF2 made the structures and vibrations, from starts that learned potentials proposed, and r²SCAN+rVV10, optB88-vdW and RPBE are single points on those structures. optB88-vdW is close kin to rev-vdW-DF2, so their agreement shows little, and RPBE has no dispersion, so it binds large fragments too weakly. A star marks what is adsorbed. Each fragment is alone in its cell on a clean face, where a film that grows is crowded and rough. Energies are electronic, with no zero-point energy unless they say so. The slab is Al48Cu24, with its lowest 30 atoms held, in a cell of 1.41 nm² by 25 Å, with a dipole correction. Its k-mesh is 2×2 shifted for structures and 3×3 shifted for energies, which are extrapolated from a Gaussian smearing of 0.2 eV. Each energy had a search for lower electronic states. rev-vdW-DF2's also tested for a magnet, and the other methods have spin only where it found one. Free molecules and solids were relaxed in rev-vdW-DF2 too, in cells and meshes of their own, and each method has one cutoff for them and the slab. Atoms count as bonded within 1.22 times the sum of their covalent radii plus 0.1 Å, and hollows of different stacking aren't told apart. Wavenumbers are with the slab held still, so by the reduced mass the stretch of a bond to one of its atoms is too low, by up to about half where that atom is much the lighter.", "search": "The learned potential PET-MAD relaxed 112 starts, which were made by docking it at random sites. It then tried 64 changes to the lowest. Another learned potential relaxed 144 more starts. DFT relaxed 5 of the proposed structures.", "known_errors": ["Against 9 binding energies of H, O and small molecules on Ru, Rh and Ir, derived from measurements, the mean absolute error was 0.33 eV (29% of the mean size) in rev-vdW-DF2, 0.49 (43%) in r²SCAN+rVV10, 0.33 (29%) in optB88-vdW and 0.29 (25%) in RPBE. In rev-vdW-DF2, all of them were too strong. RPBE's error is mostly that of NH₃ and two alkanes, which it binds too weakly or not at all. In rev-vdW-DF2, 7 differences between them of over 0.2 eV (0.61 on average) were 25% off, and 100% had the right sign. So rev-vdW-DF2 missed our pass mark (0.2 eV and 25%, with differences under 50% off and 85% right in sign). Trends between faces are barely tested. No measured case had a halogen, a precursor or a large ligand, or was on Mo or a compound.", "In all 26 whole reactions that were checked against tabulated enthalpies (of metal halides, carbonyls and RuO₄), all four methods put the way from the gaseous precursor to the film too far uphill, by a mean 1.6 to 1.9 eV a molecule (47% to 57% of the mean size). Their spread doesn't show this error, and how it's shared among the steps is unknown.", "A random 75 early fragments were searched again, about three times as hard and from another seed. In rev-vdW-DF2 that found a state over 0.1 eV lower (3% of a mean formation energy) in 6 of them, by at most 0.8 eV. The larger ones among them had had about 50 to 65 starts on PET-MAD, where later ones have 112."], "first_starts_that_became_something_else_on_PET-MAD": {"Al(CH3)Cl* + I*": 40, "Al(CH3)* + Cl* + I*": 3}, "adsorption_energy_eV": {"reaction": "Al(CH3)ClI(g) → Al(CH3)ClI*", "rev-vdW-DF2": -1.58, "r²SCAN+rVV10": -1.81, "optB88-vdW": -1.6, "RPBE": -0.7, "range": "1.11 eV, 78% of their mean size (0.23 eV without RPBE)", "signs": "agree"}, "formation_energy_eV": {"reaction": "Al(solid) + CH4(g) + HCl(g) + HI(g) → Al(CH3)ClI* + 1.5 H2(g)", "rev-vdW-DF2": -2.99, "r²SCAN+rVV10": -3.24, "optB88-vdW": -3.24, "RPBE": -2.02, "range": "1.22 eV, 42% of their mean size (0.25 eV without RPBE)", "signs": "agree"}, "desorption": {"about": "Whole, by detailed balance with an ideal gas, assuming that every collision sticks with no barrier, on 15 sites a nm². It may react sooner. The adsorbate's atoms vibrate harmonically on a rigid slab, with imaginary modes and those under 50 cm⁻¹ raised to that, which understates the entropy of what is loosely bound.", "°C": [200, 300, 400], "rev-vdW-DF2_zero_point_change_on_adsorbing_eV": 0.0, "free_energy_of_adsorption_at_10_Pa_eV": {"rev-vdW-DF2": [-0.23, 0.04, 0.3], "r²SCAN+rVV10": [-0.47, -0.2, 0.07], "optB88-vdW": [-0.25, 0.02, 0.28], "RPBE": [0.65, 0.92, 1.18]}, "log10_rate_constant_per_s": {"rev-vdW-DF2": [1.3, 4.0, 5.9], "r²SCAN+rVV10": [-1.2, 2.0, 4.2], "optB88-vdW": [1.1, 3.8, 5.8], "RPBE": [10.7, 11.8, 12.5], "range": [11.9, 9.8, 8.3], "range_without_RPBE": [2.5, 2.0, 1.7]}}, "in_rev-vdW-DF2": {"bonded": "Al to 1 Al and 1 Cu; Cl to 1 Al; I to 1 Al", "bonds_to_the_slab_Å": {"Al1–Cu(s)": [2.37], "Al1–Al(s)": [3.11], "Cl6–Al(s)": [2.33], "I7–Al(s)": [2.96]}, "own_bonds_Å": {"Al1–C2": 1.96, "C2–H3": 1.1, "C2–H4": 1.1, "C2–H5": 1.1, "Al1–Cl6": 2.43, "Al1–I7": 2.72}, "bader_charge_e": -0.26, "bader_charges_e": {"Al1": 1.98, "C2": -0.71, "H3": 0.0, "H4": 0.0, "H5": 0.01, "Cl6": -0.86, "I7": -0.69}, "work_function_eV": {"clean": 4.6, "with_it": 4.63}, "d_band_centre_of_the_bonded_atoms_when_clean_eV": -3.3, "largest_move_of_a_slab_atom_Å": 0.29, "wavenumbers_cm-1": "21 28 45 60 81 108 114 128 160 183 243 267 623 649 656 1169 1393 1395 2929 3006 3015", "poses_and_their_eV_above_it_on_the_structures_mesh": [["Al to 1 Al and 1 Cu; Cl to 1 Al; I to 1 Al", 0.0], ["Al to 1 Al and 1 Cu; Cl to 1 Al; I to 1 Al", 0.07]], "structure_Å": "Al1 0.00 0.00 1.97; C2 0.42 1.13 3.51; H3 -0.33 1.93 3.62; H4 1.41 1.59 3.38; H5 0.44 0.55 4.45; Cl6 1.56 -1.84 2.26; I7 -2.40 -1.17 2.49; Cu(s) 0.22 0.29 -0.37; Al(s) 1.79 -1.55 -0.04; Al(s) -4.00 -1.31 0.00"}, "run_times": ["a search for a fragment's poses with the learned potential PET-MAD (79 atoms): 850 s on 16 vCPUs (Intel Xeon).", "relaxations with a learned potential, and not DFT (79 atoms): 26 s on one shared H100.", "rev-vdW-DF2 relaxation of a slab, 6 runs (72 to 79 atoms): 53 to 443 s each on 16 vCPUs (AMD EPYC, Intel Xeon).", "rev-vdW-DF2 single point on a slab, with a search for lower electronic states, 3 runs (72 to 79 atoms): 18 to 465 s each on 16 vCPUs (AMD EPYC, Intel Xeon).", "r²SCAN+rVV10 single point on a slab, with a search for lower electronic states, 2 runs (72 to 79 atoms): 204 to 322 s each on 16 vCPUs (Intel Xeon).", "optB88-vdW single point on a slab, with a search for lower electronic states, 2 runs (72 to 79 atoms): 32 to 47 s each on 16 vCPUs (AMD EPYC, Intel Xeon).", "RPBE single point on a slab, with a search for lower electronic states, 2 runs (72 to 79 atoms): 27 to 53 s each on 16 vCPUs (AMD EPYC).", "rev-vdW-DF2 force constants of an adsorbate by finite differences in the DFT code, 2 runs (79 atoms): 190 to 744 s each on 16 vCPUs (AMD EPYC, Intel Xeon)."]}